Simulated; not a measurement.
{"formula": "Ti6O", "space_group": "P-31c", "property": "barrier to an atom's migration", "of": {"atom": "O", "mechanism": "interstitial", "path": "the easiest"}, "method": {"name": "r²SCAN in a supercell, on paths from nudged elastic bands in the learned potential PET-MAD", "program": "The DFT code, with UPET 0.3.1 and ASE 3.30 for the paths"}, "notes": ["The barrier is the least energy, above the lowest form of one isolated interstitial, at which the hops that were found join into an endless path. The energy to make the interstitial, its binding to other defects, and zero-point motion are left out.", "The supercell has 56 atoms and repeats every 9.4 Å, with the crystal's lattice held. The interstitial is neutral, since the crystal is a metal.", "The potential's own values and the hops' lengths come from structures that the learned potential PET-MAD relaxed and DFT didn't. The potential was trained on r²SCAN.", "Fixed settings of the search for hops, unless a run says otherwise: BFGS relaxes the defect's forms to 0.015 eV/Å or for 150 steps, whichever comes first. A band starts with 5 to 9 images between its ends, and has springs of 1 eV/Å² and the improved tangent. FIRE moves it to 0.3 eV/Å or for 25 steps, and then, with its top image climbing and looser limits for the others, to 0.04 eV/Å or for 80 steps. A band that passes a resting place is split there. A top image that hasn't settled is then moved on its own, by BFGS. A hop is given up if its ends relax to other places, if over 0.12 eV/Å is left on its top image, or if an atom jumps over 2.2 Å between images. In a larger cell BFGS relaxes each form and saddle to 0.01 eV/Å or for 110 steps, with a saddle kept from moving along its band. Any band still running 120 minutes into the search is stopped, and so is any relaxation at 180 minutes.", "Fixed settings of DFT's correction of a hop: it takes up to 10 quasi-Newton steps, which start from the potential's force constants and move no atom over 0.2 Å. They end once the next is predicted to change the energy by under 0.02 eV, or 0.06 after the last that is allowed, and that change is added. A saddle whose first forces reach 0.15 eV/Å (rms) is also tested by a step off it, if any step is left."], "caution": "Some of these results are doubtful; see the notes after them.", "values": {"barrier_eV": 2.28, "path_crosses_the_crystal": "in the ab plane", "hops_calculated_in_DFT": [{"between": "form C and form D", "length_Å": 2.94, "direction": "along ⟨1 −1 0⟩", "saddle_above_the_lowest_form_eV": 2.28}, {"between": "form C and form A", "length_Å": 3.77, "saddle_above_the_lowest_form_eV": 2.7}, {"between": "form B and form A", "length_Å": 2.95, "direction": "along ⟨1 −1 0⟩", "saddle_above_the_lowest_form_eV": 2.73}, {"between": "form B and form D", "length_Å": 3.72, "saddle_above_the_lowest_form_eV": 2.73}, {"between": "form A and form D", "atoms_move_by_Å": [2.95, 2.45], "saddle_above_the_lowest_form_eV": 2.8}], "energy_above_the_lowest_form_eV": {"form B": 0.0, "form C": 0.11, "form A": 0.22}, "neighbours_of_the_moving_atom": {"at_the_limiting_saddle": "3 Ti at 1.87 to 1.92 Å", "nearest_other_atom_there": "Ti at 2.48 Å", "nearest_Ti_there_had_they_not_moved": "1.59 to 1.72 Å"}, "by_the_learned_potential_alone": {"barrier_without_size_correction_eV": 2.15, "energies_along_the_limiting_hop_without_size_correction_eV": [0.03, 1.07, 2.09, 1.65, 1.35, 1.64, 2.15, 1.3, 0.36], "limiting_hop_bows_by_Å": 1.2}}, "structure": {"cell": {"a": 5.103, "c": 9.444}, "sites": [["Ti", "12i", -0.005, 0.3316, 0.619], ["O", "2c", "1/3", "2/3", 0.25]], "relaxed_in": "r²SCAN", "starting_structure": "a measured one from the Crystallography Open Database"}, "ground_state": {"method": "r²SCAN", "program": "dft", "energy_above_hull_meV_per_atom": 0, "magnetic_order": "none"}, "notes_on_the_results": {"notes": ["As the potential relaxes it in this supercell, without DFT, the interstitial can rest in several forms. Form A is at (0.67, 0.33, 0.25), with 6 Ti at 2.11 Å and 3 O at 2.93 Å. Form B, which is 0.02 eV higher, is at (0.00, 0.00, 0.25), with 6 Ti at 2.11 Å and 3 O at 2.93 Å. Form C, which is 0.03 eV higher, is at (0.00, 0.00, 0.00), with 6 Ti at 2.07 Å. Form D, which is 0.35 eV higher, is at (0.67, 0.33, 0.01), with 6 Ti at 2.03 to 2.11 Å and 1 O at 2.52 Å.", "For the lowest interstitial and 1 of the other forms, DFT's energy is that of a structure which the potential relaxed and DFT didn't, since DFT's forces on it were already small.", "The barrier isn't corrected for the strain between the defect and its periodic copies, which is often worth 0.1 eV. The potential's correction, from a cell of 168 atoms (13.9 Å), wasn't applied, since the potential is too far from r²SCAN here.", "In the potential, and before any correction for the cell's size, the limiting hop has a resting place on the way, 0.80 eV below the saddle.", "On the potential's interstitial and saddle, r²SCAN found forces of 0.09 eV/Å (rms). Relaxing the saddle in r²SCAN moved atoms by up to 0.06 Å. That took 1 step for the saddle.", "Joining hops into one network in all three directions takes 2.70 eV, by a calculation that rests partly on structures which only the potential relaxed.", "In the supercell the potential has 2.15 eV for the saddle that limits its own easiest path, and on the same structures, with no atom moved, a second potential, PET-OMat, has 1.98 eV.", "The search follows a limited number of forms and hops, and can miss a lower path. Of 15 candidate hops, 13 were followed to a saddle."]}, "run_times": {"this_property": ["The learned potential PET-MAD, relaxations and nudged elastic bands for an interstitial's hops (57 atoms, at least 13 paths, minima and saddles relaxed again with 169 atoms): 81 min on 16 vCPUs (AMD EPYC).", "The learned potential PET-MAD, finite-difference Hessian to precondition DFT's steps, 8 runs (57 atoms): 40 to 54 s each on 4 vCPUs (AMD EPYC), summing to 6.5 min.", "r²SCAN single point, 18 runs (57 atoms, 80 k-points): 30 s to 2.8 min each on 16 vCPUs, summing to 37 min.", "Together these used 32 vCPU-hours."]}}